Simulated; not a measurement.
{"formula": "BaAgAsSe3", "space_group": "C2/m", "property": "infrared spectrum", "method": {"name": "r²SCAN+rVV10, from the harmonic vibrations at Γ and the Born charges, with the response to a field in r²SCAN", "program": "our DFT code", "known_error": "In our tests of r²SCAN on 200 measured infrared and Raman lines of 41 crystals, half of the frequencies were within 1.6% and nine in ten within 7%, soft ones worst, but no intensity was compared with a measurement."}, "notes": ["By symmetry, the optical modes are 10Ag + 8Bg, seen in Raman spectra alone; and 6Au + 9Bu, seen in infrared spectra alone.", "Only a few kinds of bond are examined in naming a mode's motion, so it may also stretch others.", "The lines are at their harmonic, transverse frequencies, and a negative one is imaginary. Stability away from Γ wasn't calculated. Intensities are areas, averaged over directions and for a mole of the formula as it's written. A relative one has the largest as 100, and is null where symmetry forbids the line. Brackets give the direction of the field that is absorbed. Only the main shares of the kinetic energy are given.", "The remaining notes are on the crystal's structure and ground state.", "r²SCAN+rVV10 puts Cu's and Ag's filled d levels too high, so such a compound's gap is typically 0.6 to 1.1 eV too narrow, and can close."], "caution": "Some of these results are doubtful; see the notes after them.", "values": {"infrared_active_lines": 15, "strongest_line_cm-1": null, "as_calculated_for_the_unstable_structure": {"strongest_line_cm-1": 265, "its_intensity_km_per_mol": 277, "total_intensity_km_per_mol": 959, "highest_polar_longitudinal_frequency_cm-1": 286, "lines": [{"frequency_cm-1": -29, "symmetry": "Au (∥ b)", "relative_intensity": 8, "raman_active": false, "kinetic_energy": "Se 51%, Ba 39%"}, {"frequency_cm-1": 6, "symmetry": "Bg", "relative_intensity": null, "raman_active": true, "kinetic_energy": "Ag 60%, Se 21%, Ba 19%"}, {"frequency_cm-1": 30, "symmetry": "Bg", "relative_intensity": null, "raman_active": true, "kinetic_energy": "Ba 54%, Ag 24%, Se 22%"}, {"frequency_cm-1": 36, "symmetry": "Ag", "relative_intensity": null, "raman_active": true, "kinetic_energy": "Ba 60%, Se 26%"}, {"frequency_cm-1": 42, "symmetry": "Bu (⊥ b)", "relative_intensity": 4, "raman_active": false, "kinetic_energy": "Ag 66%, Ba 16%, Se 16%"}, {"frequency_cm-1": 53, "symmetry": "Au (∥ b)", "relative_intensity": 13, "raman_active": false, "kinetic_energy": "Ag 69%, Se 25%"}, {"frequency_cm-1": 54, "symmetry": "Ag", "relative_intensity": null, "raman_active": true, "kinetic_energy": "Ba 44%, Se 39%"}, {"frequency_cm-1": 54, "symmetry": "Bg", "relative_intensity": null, "raman_active": true, "kinetic_energy": "Ag 50%, Se 43%"}, {"frequency_cm-1": 57, "symmetry": "Bu (⊥ b)", "relative_intensity": 23, "raman_active": false, "kinetic_energy": "Ba 60%, Se 19%, Ag 18%"}, {"frequency_cm-1": 60, "symmetry": "Bg", "relative_intensity": null, "raman_active": true, "kinetic_energy": "Se 69%, As 24%"}, {"frequency_cm-1": 73, "symmetry": "Ag", "relative_intensity": null, "raman_active": true, "kinetic_energy": "Ag 32%, Ba 32%, Se 27%"}, {"frequency_cm-1": 76, "symmetry": "Bu (⊥ b)", "relative_intensity": 31, "raman_active": false, "kinetic_energy": "Ba 38%, Se 34%, As 21%"}, {"frequency_cm-1": 84, "symmetry": "Au (∥ b)", "relative_intensity": 8, "raman_active": false, "kinetic_energy": "Se 67%, As 17%, Ba 15%"}, {"frequency_cm-1": 91, "symmetry": "Ag", "relative_intensity": null, "raman_active": true, "kinetic_energy": "Ag 54%, Se 22%"}, {"frequency_cm-1": 93, "symmetry": "Bu (⊥ b)", "relative_intensity": 15, "raman_active": false, "kinetic_energy": "Se 55%, As 22%"}, {"frequency_cm-1": 102, "symmetry": "Ag", "relative_intensity": null, "raman_active": true, "kinetic_energy": "Se 45%, As 27%, Ba 24%"}, {"frequency_cm-1": 103, "symmetry": "Bg", "relative_intensity": null, "raman_active": true, "kinetic_energy": "Se 79%"}, {"frequency_cm-1": 127, "symmetry": "Bg", "relative_intensity": null, "raman_active": true, "kinetic_energy": "Se 76%, Ba 21%"}, {"frequency_cm-1": 129, "symmetry": "Au (∥ b)", "relative_intensity": 16, "raman_active": false, "kinetic_energy": "Se 79%, Ba 21%"}, {"frequency_cm-1": 133, "symmetry": "Au (∥ b)", "relative_intensity": 5, "raman_active": false, "kinetic_energy": "Se 98%"}, {"frequency_cm-1": 134, "symmetry": "Ag", "relative_intensity": null, "raman_active": true, "kinetic_energy": "Se 80%, As 16%"}, {"frequency_cm-1": 140, "symmetry": "Bu (⊥ b)", "relative_intensity": 9, "raman_active": false, "kinetic_energy": "Se 63%, As 18%"}, {"frequency_cm-1": 147, "symmetry": "Ag", "relative_intensity": null, "raman_active": true, "kinetic_energy": "Se 80%, Ba 19%"}, {"frequency_cm-1": 150, "symmetry": "Bu (⊥ b)", "relative_intensity": 22, "raman_active": false, "kinetic_energy": "Se 77%, Ba 18%"}, {"frequency_cm-1": 159, "symmetry": "Ag", "relative_intensity": null, "raman_active": true, "kinetic_energy": "Se 83%"}, {"frequency_cm-1": 173, "symmetry": "Bu (⊥ b)", "relative_intensity": 26, "raman_active": false, "kinetic_energy": "Se 46%, Ag 45%"}, {"frequency_cm-1": 175, "symmetry": "Bg", "relative_intensity": null, "raman_active": true, "kinetic_energy": "Ag 48%, Se 45%"}, {"frequency_cm-1": 213, "symmetry": "Bg", "relative_intensity": null, "raman_active": true, "kinetic_energy": "As 55%, Se 44%", "motion": "stretches As–Se"}, {"frequency_cm-1": 218, "symmetry": "Au (∥ b)", "relative_intensity": 48, "raman_active": false, "kinetic_energy": "As 61%, Se 39%", "motion": "stretches As–Se"}, {"frequency_cm-1": 219, "symmetry": "Ag", "relative_intensity": null, "raman_active": true, "kinetic_energy": "As 53%, Se 47%", "motion": "stretches As–Se"}, {"frequency_cm-1": 223, "symmetry": "Bu (⊥ b)", "relative_intensity": 19, "raman_active": false, "kinetic_energy": "Se 51%, As 47%", "motion": "stretches As–Se"}, {"frequency_cm-1": 265, "symmetry": "Bu (⊥ b)", "relative_intensity": 100, "raman_active": false, "kinetic_energy": "Se 54%, As 46%", "motion": "stretches As–Se"}, {"frequency_cm-1": 273, "symmetry": "Ag", "relative_intensity": null, "raman_active": true, "kinetic_energy": "Se 51%, As 49%", "motion": "stretches As–Se"}]}}, "structure": {"cell": {"a": 10.785, "b": 7.603, "c": 8.887, "beta": 113.32}, "sites": [["Ag", "4g", 0, 0.1934, 0], ["Ba", "4i", 0.2078, 0, 0.6751], ["As", "4i", 0.4098, 0, 0.32], ["Se", "4i", 0.239, 0, 0.0578], ["Se", "8j", 0.0462, 0.2474, 0.3066]], "relaxed_in": "r²SCAN+rVV10", "starting_structure": "a calculated one from the Alexandria database"}, "ground_state": {"method": "r²SCAN+rVV10", "program": "our DFT code", "energy_above_hull_meV_per_atom": 78, "magnetic_order": "none"}, "repeats": [{"of": "the infrared spectrum", "report": ["Where the record gives no value, any figure that this repeat has for it isn't a value either.", "The force constants were calculated again, by displacements in VASP with r²SCAN+rVV10, on the first calculation's structure, with no atom relaxed again. The highest mode lies at 274 cm⁻¹. The lowest lies at 29i."]}], "notes_on_the_results": {"notes": ["No line or strength counts as a value, since the structure is unstable.", "The Born charges, as means over directions and each element's atoms, are 1.18 for Ag, 3.00 for Ba, 1.76 for As and −1.98 for Se. A line's dipole needn't follow from the mean Born charges, since their principal values run from 0.93 to 1.58 for Ag, from 0.22 to 3.28 for As and from −3.54 to −0.76 for Se.", "An imaginary frequency means that in r²SCAN+rVV10 the crystal would distort along that vibration. Moving the atoms along the vibration at 29i cm⁻¹ would lower the space group to C2."]}, "run_times": {"this_property": ["Our DFT code, r²SCAN+rVV10 finite-difference Γ-point phonons with their ground state, 2 runs (12 atoms): 3.8 min (75 k-points) and 11 min (288 k-points) on 16 vCPUs (Intel Xeon).", "Our DFT code, r²SCAN DFPT permittivity and Born charges with their ground state (12 atoms, 75 k-points, further k-points of its own for the field's response): 88 s on 16 vCPUs (Intel Xeon).", "Together these used 4.4 vCPU-hours."]}}